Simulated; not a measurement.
{"formula": "Ba8Au2S", "space_group": "C2/m", "property": "relaxed structure and formation energy", "method": {"name": "r²SCAN", "program": "dft", "known_error": "On alloys and other crystals with few anions or none in our tests, it missed measured formation enthalpies by 0.05 eV per atom and volumes by 1.5% on average. Its competing phases and elements may have used any of our builds. Put on one zero, their energies agreed within 0.13 meV per atom in nine of ten, but about one magnetic run in fifty ended in another state."}, "notes": ["A learned potential took the relaxation's first steps, and DFT finished it. No distortion of lower symmetry was looked for, except any that an order of spins or orbitals brings, so the crystal may be unstable against one.", "The values with spin–orbit coupling rest on a further run, with no atom moved and the spins started along c. All the others leave it out.", "The hull is built from a list of measured and predicted phases of these elements, in the same method. Most of those were relaxed by a learned potential and then loosely by DFT, which in a few left the potential's cell as it was.", "In our tests the cohesive energies of 22 transition metals missed by 0.4 eV per atom on average, and a compound carries its elements' errors in proportion.", "The states at the Fermi level are averaged over about 0.1 eV.", "A label such as Ba1 counts that element's sites, in the structure's order.", "The formation energy is relative to bcc Ba, fcc Au and orthorhombic S₈.", "Our list of phases has no other structure of this formula, so none was compared.", "r²SCAN can give a metal moments that are too large, or that the real one lacks, and can choose the wrong order."], "caution": "Some of these results are doubtful; see the notes after them.", "values": {"formation_energy_eV_per_atom": -0.687, "energy_above_hull_meV_per_atom": 72, "cohesive_energy_eV_per_atom": 3.06, "band_gap_eV": 0.0, "states_at_fermi_level_per_eV_per_atom": 0.7, "unenhanced_sommerfeld_coefficient_mJ_per_K2_per_mol_of_atoms": 1.65, "density_g_per_cm3": 4.49, "volume_Å3_per_atom": 51.23, "magnetic_order": "ferromagnetic", "kind_of_order_is_decided_in_this_method": false, "net_moment_μB_per_formula_unit": 1.79, "formation_energy_with_spin_orbit_eV_per_atom": -0.682, "band_gap_with_spin_orbit_eV": 0.0, "states_at_fermi_level_with_spin_orbit_per_eV_per_atom": 0.75, "dimensions_of_bonding": 3, "is_polar": false, "nearest_neighbours_Å": {"Ba–S": 3.11, "Ba–Au": 3.26}, "neighbours": {"Ba1": "1 S at 3.11 Å and 1 Au at 3.26 Å (S–Ba–Au 143°)", "Ba2": "3 Au (1 at 3.26, 1 at 3.45 and 1 at 3.47 Å)", "Ba3": "1 S at 3.17 Å and 1 Au at 3.26 Å (S–Ba–Au 136°)", "Au": "6 Ba (4 at 3.26, 1 at 3.45 and 1 at 3.47 Å) [octahedron, angles 86 to 96°]", "S": "6 Ba (2 at 3.11 and 4 at 3.17 Å) [SBa₆ octahedron, angles 85 to 95°]"}, "lowest_mixture_of_other_formulas": [{"formula": "Ba3Au", "space_group": "P6_322", "share_of_atoms": 0.727, "formation_energy_eV_per_atom": -0.436, "structure_is_from": "our own calculations"}, {"formula": "BaS", "space_group": "Fm-3m", "share_of_atoms": 0.182, "formation_energy_eV_per_atom": -2.428, "structure_is_from": "the Materials Project"}, {"formula": "Ba", "share_of_atoms": 0.091}], "energy_above_that_mixture_meV_per_atom": 72}, "structure": {"cell": {"a": 14.749, "b": 11.059, "c": 6.91, "beta": 90.43}, "sites": [["Ba", "4i", 0.1731, 0, 0.7457], ["Ba", "4i", 0.3852, 0, 0.2618], ["Ba", "8j", 0.1009, 0.2051, 0.2398], ["Au", "4i", 0.3943, 0, 0.7634], ["S", "2a", 0, 0, 0]], "relaxed_in": "r²SCAN", "before_relaxation": {"source": "a calculated one from the Alexandria database", "space_group": "C2/m", "cell": {"a": 14.682, "b": 11.121, "c": 6.965, "beta": 90.99}, "sites": [["Ba", "4i", 0.1716, 0, 0.7459], ["Ba", "4i", 0.385, 0, 0.2672], ["Ba", "8j", 0.106, 0.2068, 0.2375], ["Au", "4i", 0.3938, 0, 0.7696], ["S", "2a", 0, 0, 0]]}}, "notes_on_the_results": {"notes": ["A rougher run with slight opposed spins ended close enough in energy to parallel spins that those may not be the lowest, so the kind of order isn't decided."]}, "run_times": {"relaxation_and_ground_state": ["The learned potential PET-MAD, first guess at the structure, which DFT may not use (11 atoms): 10 s on 4 vCPUs (Intel Xeon).", "r²SCAN single point, 2 runs (11 atoms): 19 s (72 k-points, light settings) and 38 s (16 k-points, spin-polarised) on 4 vCPUs (AMD EPYC).", "r²SCAN single point, 8 runs (spin-polarised, light settings): from 20 s (11 atoms, 72 k-points) to 88 s (22 atoms, 32 k-points) on 16 vCPUs (AMD EPYC), summing to 5.5 min.", "r²SCAN relaxation, 4 runs (11 atoms): from 18 s (180 k-points, 2 steps) to 70 s (192 k-points, spin-polarised, 2 steps) on 16 vCPUs (AMD EPYC), summing to 3.0 min.", "r²SCAN single point with band energies (11 atoms, 192 k-points, bands at 129 k-points, spin-polarised): 89 s on 16 vCPUs (AMD EPYC).", "r²SCAN single point with density of states (11 atoms, 45 k-points, 360-point k-mesh for the density of states, spin-polarised): 38 s on 16 vCPUs (AMD EPYC).", "r²SCAN+SOC single point with density of states (11 atoms, 45 k-points, 360-point k-mesh for the density of states): 2.9 min on 16 vCPUs (AMD EPYC).", "Together these used 3.7 vCPU-hours."]}}